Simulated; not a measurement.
{"formula": "In2O3", "crystal": "In2O3", "space_group": "Ia-3", "property": "how much a point defect lowers the lattice thermal conductivity", "of": {"defect": "Li between the atoms", "charge": 1, "unpaired_electrons": 0, "masses_amu": {"Li": 6.9}, "1e20_per_cm3_as_percent_of_the_atoms": 0.13}, "series": ["Defects between the atoms in In2O3, at a charge of +1, as scatterers of heat", "Li between the atoms in In2O3, at each charge, as a scatterer of heat", "Li between the atoms in different crystals, at a charge of +1, as a scatterer of heat"], "method": {"programs": "VASP 6.6.1 for the forces, phono3py 4.13 for three-phonon scattering and the Boltzmann equation, FourPhonon 1.3 for four-phonon scattering, and our own scripts for the sum over the three lowest branches, isotope scattering (by Tamura's formula), relaxations, force constants and T-matrix", "steps": ["The defect's spin and starting structure were taken from a separate search of ours in VASP, among several structures. By that search's energies in r²SCAN, set against HSE06's band edges, this is its stable charge for Fermi levels from 0 to 2.58 eV above the valence-band top, in a gap of 2.61 eV.", "It was relaxed in r²SCAN in supercells of 80 and 160 sites, and from r²SCAN's structure in HSE06 and in PBEsol in 80, each at that method's own lattice constants, in a uniform background charge. Its distances and stretching constants are given for the large supercell in r²SCAN, and for the small one in the other two.", "In each of those, force constants were calculated for the guest and its first neighbours, and for any far-moved or spin-bearing atoms and their neighbours, by moves of ±0.02 Å, with symmetry used for equivalent atoms. HSE06 and PBEsol take the change from the small supercell to the large one from r²SCAN. Further out, to about 9 Å, the change in the force constants comes from the defect's strain and the pure crystal's third-order constants.", "Each phonon's rate of scattering is the T-matrix's, which holds to all orders for one defect in an endless crystal (after Mingo and others, 2010). It's averaged over the defect's orientations, multiplied by the concentration, and added to the phonon's other rates. A rate that is given for a frequency is a weighted mean over the phonons within about 12% of it, each scaled to it as the fourth power (or within about 20% and as the square, for the pure crystal's). So near a sharp resonance it can be far from the rate at that very frequency. Mass and bonds interfere, so their separate parts don't add up to the whole. A resonance here is a frequency at which one scattering channel's phase shift rises through an odd multiple of π/2, where that channel scatters as strongly as it can. It may be sharp or very broad, and is counted only if the shift goes on by at least 0.1π before it falls back. The shifts are found with the crystal's spectrum smoothed over about 0.2% of its highest frequency, so a resonance that needs a sharper feature of that spectrum, such as a flat band's edge, isn't counted. In 200 tests on coarser grids of frequencies and wavevectors, 96% gave the same result within 3%. In the others the lowest resonance moved by up to 60%, or was found on only one grid.", "The pure crystal was relaxed in each method, at 0 K and with no thermal expansion. HSE06's was relaxed in r²SCAN with the hybrid's change in the forces and stress added, as found in a supercell of 80 atoms.", "Its harmonic force constants come from moving each atom by ±0.02 Å, in r²SCAN in a supercell of 160 atoms. HSE06's and PBEsol's are those, plus the method's own difference from r²SCAN in 80 atoms. Each supercell has one k-point, away from Γ, and a cutoff of 420 eV. The dipoles' long-range part has VASP's Born charges in PBEsol, and the electronic permittivity in r²SCAN from our DFT code. It's multiplied by 1.06 in HSE06 and 0.88 in PBEsol, as fitted to their distant force constants.", "Its third- and fourth-order constants were fitted to the forces in small, randomly shaken supercells, in r²SCAN and in PBEsol. HSE06 has no fit of its own. It takes r²SCAN's, with the third order multiplied by 1.03, the ratio of the two methods' cubic forces in one shaken supercell.", "The conductivity is the lattice's alone, with three-phonon, four-phonon and natural isotope scattering, and is a mean over directions unless one is named. Relaxation times were summed over a mesh of 343 wavevectors, except in the three lowest branches, which our own script summed over 6,000 distinct ones that crowd towards Γ. There the three- and four-phonon rates are interpolated, with the three-phonon ones near Γ calculated on meshes two and four times as fine. For longer waves than were calculated, both are taken to fall as the square of the frequency. What the full solution of the Boltzmann equation adds to the relaxation times' result was taken from a mesh of 125 wavevectors, and the tunnelling between branches was added."], "known_error": "This method missed our pass mark against measurements at 300 K. For 11 impurities that give few free carriers, r²SCAN's added thermal resistivity is typically off by a factor of 1.6, either way, where the mark was 1.5. The worst three are off by 2.5 to 3, and the conductivity itself typically by 22%. Of 21 pairs of their samples that differ clearly, 15 are in the right order. A twelfth impurity gave no result. No oxide or interstitial is in that check. It's much worse for dopants that give free carriers. For five in Si, 3C-SiC and GaN, the measured added resistivity is typically four times r²SCAN's, and can be far more, probably because the carriers' own scattering is left out. So these values aren't those of a crystal with that many free carriers. The change in the force constants is cut off beyond the nearest atoms, in every method alike. Against r²SCAN's own forces for a frozen sound wave, on ten dopants, that put the bonds' part of the scattering off by about 10% in the middle of the acoustic band, and by a typical factor of 1.5 (2.7 at worst) at the lowest frequencies tested, either way. Against published calculations of 12 defects, r²SCAN's added resistivity is within 40% for nine. For three shallow dopants it's about two to four times smaller than theirs, which we haven't explained."}, "results": {"r²SCAN": {"mean_conductivity_at_300_K_without_free_carriers_W_per_m_K": {"pure": 12.9, "1e17 per cm³": 12.9, "1e18 per cm³": 12.9, "1e19 per cm³": 12.8, "1e20 per cm³": 12.1, "1e21 per cm³": 9.17}, "defects_per_cm3_that_lower_it_by": {"a tenth": 1.8e+20, "half": "over 1e21"}, "with_1e20_defects_per_cm3": {"fall_at_300_K_percent": 6.3, "added_thermal_resistivity_at_300_K_m_K_per_kW": 5.2, "conductivity_at_300_K_with_part_of_the_scattering_W_per_m_K": {"the change of the bonds alone, as if the guest had no mass": 12.1}, "other_conductivities_W_per_m_K": {"at 200 K": {"pure": 22.4, "with_defects": 20.0}, "at 400 K": {"pure": 9.29, "with_defects": 8.88}, "at 600 K": {"pure": 6.12, "with_defects": 5.96}, "with boundaries that limit free paths to 20 nm, at 300 K": {"pure": 3.85, "with_defects": 3.6}, "with boundaries that limit free paths to 100 nm, at 300 K": {"pure": 6.41, "with_defects": 5.91}, "with boundaries that limit free paths to 1000 nm, at 300 K": {"pure": 10.1, "with_defects": 9.41}}, "below_which_half_of_the_heat_is_carried_by_relaxation_times_at_300_K": {"frequency_THz": {"pure": 1.6}, "free_path_nm": {"pure": 140}}, "mean_scattering_rates_of_phonons_at_300_K_per_ns": {"0.5 THz": {"by_the_defects": 0.0096, "by_their_bonds_alone": 0.0096, "in_the_pure_crystal": 4.0}, "1 THz": {"by_the_defects": 0.16, "by_their_bonds_alone": 0.16, "in_the_pure_crystal": 14}, "1.5 THz": {"by_the_defects": 0.94, "by_their_bonds_alone": 0.93, "in_the_pure_crystal": 30}, "2 THz": {"by_the_defects": 3.6, "by_their_bonds_alone": 3.6, "in_the_pure_crystal": 52}, "3 THz": {"by_the_defects": 45, "by_their_bonds_alone": 43, "in_the_pure_crystal": 110}, "4 THz": {"by_the_defects": 54, "by_their_bonds_alone": 51, "in_the_pure_crystal": 190}}}, "lowest_resonance": "none up to 4.8 THz, below which over 90% of the pure crystal's heat is carried", "the_guest's_neighbours": [{"to": "2 O", "distance_Å": 1.82, "stretching_constant_eV_per_Å2": 4.6}, {"to": "2 O", "distance_Å": 2.06, "stretching_constant_eV_per_Å2": 0.4}, {"to": "1 In", "distance_Å": 2.54, "stretching_constant_eV_per_Å2": 3.4}, {"to": "2 O", "distance_Å": 2.66, "stretching_constant_eV_per_Å2": -0.8}, {"to": "4 In", "distance_Å": 2.67, "stretching_constant_eV_per_Å2": 2.6}], "principal_stiffnesses_against_moving_that_atom_alone_eV_per_Å2": {"Li": [4.0, 8.1, 10.1]}}, "HSE06": {"mean_conductivity_at_300_K_without_free_carriers_W_per_m_K": {"pure": 12.3, "1e17 per cm³": 12.3, "1e18 per cm³": 12.3, "1e19 per cm³": 12.2, "1e20 per cm³": 11.5, "1e21 per cm³": 8.78}, "defects_per_cm3_that_lower_it_by": {"a tenth": 1.8e+20, "half": "over 1e21"}, "with_1e20_defects_per_cm3": {"fall_at_300_K_percent": 6.1, "added_thermal_resistivity_at_300_K_m_K_per_kW": 5.3, "conductivity_at_300_K_with_part_of_the_scattering_W_per_m_K": {"the change of the bonds alone, as if the guest had no mass": 11.6}, "other_conductivities_W_per_m_K": {"at 200 K": {"pure": 21.1, "with_defects": 19.0}, "at 400 K": {"pure": 8.93, "with_defects": 8.54}, "at 600 K": {"pure": 5.99, "with_defects": 5.83}, "with boundaries that limit free paths to 20 nm, at 300 K": {"pure": 3.85, "with_defects": 3.6}, "with boundaries that limit free paths to 100 nm, at 300 K": {"pure": 6.29, "with_defects": 5.81}, "with boundaries that limit free paths to 1000 nm, at 300 K": {"pure": 9.77, "with_defects": 9.08}}, "below_which_half_of_the_heat_is_carried_by_relaxation_times_at_300_K": {"frequency_THz": {"pure": 1.6}, "free_path_nm": {"pure": 130}}, "mean_scattering_rates_of_phonons_at_300_K_per_ns": {"0.5 THz": {"by_the_defects": 0.0098, "by_their_bonds_alone": 0.0097, "in_the_pure_crystal": 4.2}, "1 THz": {"by_the_defects": 0.17, "by_their_bonds_alone": 0.17, "in_the_pure_crystal": 14}, "1.5 THz": {"by_the_defects": 0.97, "by_their_bonds_alone": 0.97, "in_the_pure_crystal": 32}, "2 THz": {"by_the_defects": 3.8, "by_their_bonds_alone": 3.7, "in_the_pure_crystal": 55}, "3 THz": {"by_the_defects": 48, "by_their_bonds_alone": 46, "in_the_pure_crystal": 120}, "4 THz": {"by_the_defects": 60, "by_their_bonds_alone": 58, "in_the_pure_crystal": 210}}}, "lowest_resonance": "none up to 4.8 THz, below which over 90% of the pure crystal's heat is carried", "the_guest's_neighbours": [{"to": "2 O", "distance_Å": 1.82, "stretching_constant_eV_per_Å2": 4.6}, {"to": "2 O", "distance_Å": 2.06, "stretching_constant_eV_per_Å2": 0.2}, {"to": "1 In", "distance_Å": 2.53, "stretching_constant_eV_per_Å2": 3.5}, {"to": "4 In", "distance_Å": 2.66, "stretching_constant_eV_per_Å2": 2.7}, {"to": "2 O", "distance_Å": 2.66, "stretching_constant_eV_per_Å2": -0.8}], "principal_stiffnesses_against_moving_that_atom_alone_eV_per_Å2": {"Li": [4.0, 8.1, 10.1]}}, "PBEsol": {"mean_conductivity_at_300_K_without_free_carriers_W_per_m_K": {"pure": 12.2, "1e17 per cm³": 12.2, "1e18 per cm³": 12.2, "1e19 per cm³": 12.1, "1e20 per cm³": 11.5, "1e21 per cm³": 8.76}, "defects_per_cm3_that_lower_it_by": {"a tenth": 1.9e+20, "half": "over 1e21"}, "with_1e20_defects_per_cm3": {"fall_at_300_K_percent": 6.1, "added_thermal_resistivity_at_300_K_m_K_per_kW": 5.3, "conductivity_at_300_K_with_part_of_the_scattering_W_per_m_K": {"the change of the bonds alone, as if the guest had no mass": 11.5}, "other_conductivities_W_per_m_K": {"at 200 K": {"pure": 21.1, "with_defects": 19.0}, "at 400 K": {"pure": 8.81, "with_defects": 8.43}, "at 600 K": {"pure": 5.85, "with_defects": 5.7}, "with boundaries that limit free paths to 20 nm, at 300 K": {"pure": 3.67, "with_defects": 3.43}, "with boundaries that limit free paths to 100 nm, at 300 K": {"pure": 6.1, "with_defects": 5.64}, "with boundaries that limit free paths to 1000 nm, at 300 K": {"pure": 9.62, "with_defects": 8.94}}, "below_which_half_of_the_heat_is_carried_by_relaxation_times_at_300_K": {"frequency_THz": {"pure": 1.5}, "free_path_nm": {"pure": 130}}, "mean_scattering_rates_of_phonons_at_300_K_per_ns": {"0.5 THz": {"by_the_defects": 0.0099, "by_their_bonds_alone": 0.0099, "in_the_pure_crystal": 4.2}, "1 THz": {"by_the_defects": 0.17, "by_their_bonds_alone": 0.17, "in_the_pure_crystal": 14}, "1.5 THz": {"by_the_defects": 1.0, "by_their_bonds_alone": 1.0, "in_the_pure_crystal": 31}, "2 THz": {"by_the_defects": 4.1, "by_their_bonds_alone": 4.0, "in_the_pure_crystal": 56}, "3 THz": {"by_the_defects": 49, "by_their_bonds_alone": 47, "in_the_pure_crystal": 120}, "4 THz": {"by_the_defects": 49, "by_their_bonds_alone": 46, "in_the_pure_crystal": 190}}}, "lowest_resonance": "none up to 4.6 THz, below which over 90% of the pure crystal's heat is carried", "the_guest's_neighbours": [{"to": "2 O", "distance_Å": 1.83, "stretching_constant_eV_per_Å2": 4.3}, {"to": "2 O", "distance_Å": 2.07, "stretching_constant_eV_per_Å2": 0.3}, {"to": "1 In", "distance_Å": 2.54, "stretching_constant_eV_per_Å2": 3.3}, {"to": "2 O", "distance_Å": 2.65, "stretching_constant_eV_per_Å2": -0.7}, {"to": "4 In", "distance_Å": 2.67, "stretching_constant_eV_per_Å2": 2.6}], "principal_stiffnesses_against_moving_that_atom_alone_eV_per_Å2": {"Li": [3.7, 7.6, 9.5]}}}, "agreement": "At 300 K, 1e20 of these defects per cm³ lower the mean conductivity by 6.3% in r²SCAN, 6.1% in HSE06 and 6.1% in PBEsol. So the methods agree closely on the added resistivity, whose largest value is 1.03 times the smallest. None of them has a resonance in the range that was searched.", "structure": {"host": {"cell_in_Å": {"r²SCAN": {"a": 10.176}, "HSE06": {"a": 10.151}, "PBEsol": {"a": 10.17}}, "sites_in_r²SCAN": [["In", "8a", 0.0, 0.0, 0.0], ["In", "24d", 0.2838, 0.0, 0.25], ["O", "48e", 0.0954, 0.1402, 0.6321]], "starting_structure": "a measured one from the Crystallography Open Database"}, "the_guest's_place_in_r²SCAN_as_fractions_of_the_cell": [0.023, 0.0, 0.25], "nearby_atoms_in_r²SCAN_in_Å_from_the_guest_with_x_along_a_and_y_in_the_plane_of_a_and_b": [["Li", 0.0, 0.0, 0.0], ["O", 1.1, -0.95, -1.1], ["O", 1.1, 0.96, 1.1], ["O", -1.12, 1.31, -1.13], ["O", -1.12, -1.31, 1.13], ["In", -2.54, 0.0, 0.0], ["O", -1.66, 1.36, 1.57], ["O", -1.66, -1.36, -1.57], ["In", -0.27, -0.05, -2.65], ["In", -0.27, 0.05, 2.65], ["In", -0.26, -2.64, -0.37], ["In", -0.26, 2.64, 0.36], ["In", 2.74, 0.0, 0.0]]}, "notes": {"on all the methods": ["These values are for this defect alone, spread at random, with no clusters or precipitates. The higher concentrations may be far more than the crystal can dissolve.", "A charged defect comes with free carriers or with other defects that balance its charge, and their own scattering is left out, as is any heat that carriers conduct. For a shallow dopant, the free carriers can scatter more than the dopant does.", "The charge's pull on the ions is included only within the supercell. In 16 tests in r²SCAN, carrying it on to 11 Å by Coulomb's law typically raised the added resistivity by about 10% (from −4 to +21%), so it's probably a little low here, unless other charges screen that pull. The rates at the lowest frequencies typically rose by half, and at most nearly threefold, while some others fell. In 56 more tests it moved the lowest resonance by over 10% in about a tenth, and at most by a factor of two.", "Spin–orbit coupling is left out.", "In r²SCAN, the added resistivity at 1e20 per cm³ changes by 2.9% without the finest mesh of wavevectors, by relaxation times.", "The pure crystal's own force constants and scattering rates were calculated once beforehand, in 3,267 core-hours, which the runs below leave out.", "VASP prints its BRMIX warning once in a charged cell's first, rough run, since that starts from neutral atoms' density. That one is harmless."]}, "run_times": ["r²SCAN relaxation in VASP (81 atoms): 666 s on 16 vCPUs (AMD EPYC).", "r²SCAN force constants in VASP, 3 runs (81 atoms): 1,242 to 1,617 s each on 16 vCPUs (AMD EPYC, Intel Xeon).", "the change in the force constants, and the supercell's stability, 4 runs: 2 s each on 4 vCPUs (AMD EPYC, Intel Xeon).", "r²SCAN relaxation in VASP (161 atoms): 1,399 s on 32 vCPUs (AMD EPYC).", "r²SCAN force constants in VASP, 8 runs (161 atoms): 1,836 to 3,517 s each on 32 vCPUs (AMD EPYC, Intel Xeon).", "the T-matrix, and the Boltzmann equation in phono3py, 3 runs: 221 to 455 s each on 16 vCPUs (AMD EPYC, Intel Xeon).", "the scattering's phase shifts, for any resonances, 3 runs: 93 to 117 s each on 16 vCPUs (AMD EPYC, Intel Xeon).", "HSE06 relaxation in VASP (81 atoms): 498 s on 32 vCPUs (Intel Xeon).", "HSE06 force constants in VASP, 8 runs (81 atoms): 1,253 to 3,935 s each on 32 vCPUs (AMD EPYC, Intel Xeon).", "PBEsol relaxation in VASP (81 atoms): 326 s on 16 vCPUs (AMD EPYC).", "PBEsol force constants in VASP, 2 runs (81 atoms): 600 to 2,563 s each on 16 vCPUs (AMD EPYC)."]}